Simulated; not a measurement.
{"formula": "CuMnZrS4", "space_group": "Imma", "property": "band gap", "method": {"name": "HSE06, without phonons or spin–orbit coupling", "program": "dft", "known_error": "In our tests HSE06 and r²SCAN disagreed on which magnets are half-metals, as on Co₂MnSi and Co₂FeSi, and we have no test of one spin's gap against measurement."}, "notes": ["HSE06 exaggerates a metal's splitting of the spins, and can make a half-metal of one that really has no such gap, or no moments.", "The calculation keeps the crystal's symmetry, so it could miss a gap that needs orbitals or charges to order, or atoms to pair.", "The remaining notes are on the crystal's structure and ground state.", "Without a U, r²SCAN can turn an insulating sulfide or selenide with moments into a metal, as r²SCAN did GaV₄S₈ in our tests, though most such metals had no gap in HSE06 either.", "r²SCAN can give a metal moments that are too large, or that the real one lacks, and can choose the wrong order."], "structure": {"cell": {"a": 7.297, "b": 7.26, "c": 10.156}, "sites": [["Cu", "4e", 0, 0.25, 0.619], ["Mn", "4a", 0, 0, 0], ["Zr", "4c", 0.25, 0.25, 0.25], ["S", "8h", 0, 0.0023, 0.245], ["S", "8i", 0.2344, 0.25, 0.999]], "relaxed_in": "r²SCAN", "starting_structure": "a calculated one, made by putting other elements into a structure from the Materials Project or the Crystallography Open Database and relaxing it with the learned potential PET-OMat"}, "values": {"band_gap_eV": 0.0, "gap_of_one_spin_eV": 0.91}, "ground_state": {"method": "r²SCAN", "program": "dft", "energy_above_hull_meV_per_atom": 11, "band_gap_eV": 0.0, "magnetic_order": "ferromagnetic"}, "notes_on_the_results": {"notes": ["The valence and conduction bands overlap, by at least 0.38 eV.", "It is a half-metal in HSE06: the minority spin has a gap of 0.91 eV, with the Fermi level about 0.4 eV above the gap's lower edge.", "In r²SCAN it isn't a half-metal."]}, "run_times": {"this_property": ["HSE06 single point with band energies (14 atoms, 4×4×4 k-mesh, bands at 8 k-points, spin-polarised): 7.2 min on 16 vCPUs (AMD EPYC).", "HSE06 single point with band energies (14 atoms, 4×4×4 k-mesh, bands at 8 k-points, spin-polarised): 4.5 min on 32 vCPUs (AMD EPYC).", "PBEsol+U single point, 2 runs (14 atoms, 2×2×2 k-mesh, spin-polarised): 8 to 9 s each on 4 vCPUs (AMD EPYC).", "PBEsol+U search for the lowest filling of the orbitals (14 atoms, 2×2×2 k-mesh, spin-polarised, light settings): 8 s on 4 vCPUs (AMD EPYC).", "Together these used 4.4 vCPU-hours."]}}